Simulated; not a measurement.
{"formula": "BaMg2NiGa", "space_group": "P4/mmm", "property": "magnetic ground state among collinear orders", "method": {"name": "r²SCAN", "program": "dft", "known_error": "On metals of V to Ni other than oxides and halides in our tests, it told rightly whether a magnet has a net moment or is an antiferromagnet in 82 of 96, made strong magnets' net moments 14% too large on average, and gave moments to 13 of 22 that have no magnetic order. Its competing phases and elements may have used any of our builds. Put on one zero, their energies agreed within 0.13 meV per atom in nine of ten, but about one magnetic run in fifty ended in another state."}, "notes": ["The moments are spins alone, and a site's is that within a sphere whose radius is about 0.4 of its atom's shortest bond.", "The polarisation is averaged over about 0.1 eV.", "Moments that are too large can reverse the polarisation's sign, as they do in iron.", "In our tests r²SCAN made most magnetic metals' net moments too large, a few by over half. A weak moment can be several times too large, and even a large one may not be real."], "caution": "Some of these results are doubtful; see the notes after them.", "values": {"magnetic_order": "ferromagnetic", "kind_of_order_is_decided_in_this_method": true, "net_moment_μB_per_formula_unit": 0.89, "magnetisation_T": 0.088, "site_moments_μB": {"Ba": 0.16, "Ni": 0.22}, "spin_polarisation_at_fermi_level_percent": 5, "list_of_orders": [{"order": "parallel spins", "energy_meV_per_magnetic_atom": 0}, {"order": "no moments", "energy_meV_per_magnetic_atom": 31}]}, "structure": {"cell": {"a": 4.997, "c": 4.715}, "sites": [["Ba", "1a", 0, 0, 0], ["Mg", "2e", 0, 0.5, 0.5], ["Ni", "1d", 0.5, 0.5, 0.5], ["Ga", "1c", 0.5, 0.5, 0]], "relaxed_in": "r²SCAN", "starting_structure": "a calculated one from the Alexandria database"}, "ground_state": {"method": "r²SCAN", "program": "dft", "energy_above_hull_meV_per_atom": 83}, "notes_on_the_results": {"notes": ["By their coarse meshes of k-points, the list's energies can be several meV off.", "This is the lowest state found from eight collinear starts. The list's distances and energies, per Ni, are from rougher runs with fewer k-points, on the structure relaxed from parallel spins. With the two compared states relaxed and with the full k-points, the best other state lies 38 meV per Ni higher. Most of the moment lies outside the spheres of the atoms that count as magnetic, so these energies aren't couplings between those atoms' spins."]}}